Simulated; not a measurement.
{"property": "core-level binding energies and their shifts (XPS)", "surface": "hydroxylated monoclinic ZrO₂(-111), with 2.3 terminal OH, 2.3 bridging OH and 2.3 H₂O per nm²", "species": "What this step leaves on the surface.", "step": "First ligand exchange, on hydroxylated monoclinic ZrO₂(-111), with 2.3 terminal OH, 2.3 bridging OH and 2.3 H₂O per nm²: SiH₃(NiPr₂) binds at O–H and loses NiPr₂ as HNiPr₂", "equation": "O–H* + SiH₃(NiPr₂) → O–SiH₃* + HNiPr₂", "notation": "A star marks what is bound to the surface. NiPr₂ is diisopropylamido.", "molecules": ["SiH₃(NiPr₂), (diisopropylamino)silane (DIPAS)", "HNiPr₂, diisopropylamine"], "structure_from": "r²SCAN+rVV10 in our DFT code relaxed it, after a search with a learned potential. In that functional the step's energy is -1.00 eV, where a negative one is downhill. That doesn't show that the step occurs, and the product may have lower forms.", "series": ["Core levels after a step on several surfaces: SiH₃(NiPr₂) binds at X–H and loses NiPr₂ as HNiPr₂, changing the surface"], "slab": "The slab was cut from the bulk crystal, with 3 trilayers, of which the lowest is held. Water was partly split on it, at places that were sought with the learned potential PET-MAD and ranked in r²SCAN+rVV10. Its back has the same ending, which is held too. Here its cell has 84 O, 36 Zr, 26 H and Si in all, on 1.33 nm², which makes 0.75 of the added species per nm².", "definition": "A binding energy is the energy that takes one electron out of that atom's core shell, with the other electrons relaxed and the nuclei held, as in the main line of an X-ray photoelectron spectrum (XPS). It counts from the clean face's vacuum level, with the substrate's own lines held where they are on the clean face, as spectra are aligned in practice. A measured spectrum counts from the sample's Fermi level, and so lies several eV lower, so it's the distances between the lines here, the substrate's included, that compare with one. A shift is this line less the other, so that a positive one is a higher binding energy. Its initial-state part is the change in the depth of the shell's Kohn–Sham level without a hole, and its final-state part is the rest, which is negative where the hole is better screened. Satellites, multiplets and vibrations are left out.", "method": "Plane-wave PAW DFT in VASP 6.6.1, in r²SCAN, HSE06 and PBEsol, all on that one structure, with a cutoff of 450 eV, real-space projectors, Gaussian smearing of 0.05 eV, the Γ point, and the Coulomb kernel cut off across the vacuum. The PAW files are O, Zr_sv, H and Si_GW. Each energy is the difference of two self-consistent total energies, with and without the hole (ΔSCF). The hole is spherical and has no spin, and the rest of the core is frozen. The runs have no spin. The electron leaves the slab. Our own classical correction turns the thin slab, with a hole in every cell, into a thick solid with one hole. It treats the hole as a charge in a layered dielectric (after Komsa and Pasquarello, Phys. Rev. Lett. 110, 095505, 2013), whose permittivity is the slab's own answer to a field in r²SCAN. With a hole the bands' fillings are held, with few or no empty bands, so VASP's warnings of too few bands and of their order are expected. The energy is minimised until a step gains under 3 meV, or for at most 16 steps (twice, if those still gain over 30), in PBEsol from the ground state's orbitals, and then in each other functional from the last one's. That aims at the state which grows out of the ground state, though where the hole pulls an empty level down, electrons can drift into it. Charges are Bader's, from critic2, and count the hole's own. They're only a rough guide to a shift, since a hole makes its atom's basin swell, and the border between two atoms of one element moves easily. So a species' gain of Bader electrons overstates what the hole draws from the slab, most of all where its atom is bonded to the surface. A bond here is a distance within about 0.4 Å of the sum of two covalent radii. For H that is 0.3 Å, so a line's fragment may be named without an H that bridges to the surface.", "scale": "The calculation gives only differences, so each functional is made to match one measured line of each element, which no shift depends on: Si 2p3/2 at 107.1 eV in SiH4 gas (our estimate from the 107.3 eV that Ozaki et al., 2016 give for Si 2p, which we take for the doublet's centre); O 1s at 539.9 eV in H2O gas (as given by Ozaki et al., 2016); Zr 3d5/2 at 178.8 eV from the Fermi level in zirconium (as given by the X-Ray Data Booklet), with HSE06 made to match r²SCAN on ZrCl4 gas instead. ", "known_errors": "Our lab check was on OH, water and small molecules on oxides, half of them on TiO₂. r²SCAN missed 14 measured shifts between two lines of one element in one sample by 0.30 eV on average, or 11% of their mean size (HSE06 by 0.31 eV and PBEsol by 0.29 eV), and by 1.1 at most, and had the right sign in 14 of the 14 of 0.2 eV or more. It missed 4 distances between lines of unlike elements by 0.34 eV on average, or 0.16% (HSE06 by 0.26 eV and PBEsol by 0.53 eV), and by 0.5 at most. That met our own marks. It had no case like this one, with such a species on this sort of substrate, so these values' errors may be larger. A transition metal's own line in a compound is less sure: r²SCAN missed 6 measured shifts of Ti, Cr, Fe and Co between gases by 0.45 eV on average, or 18% (HSE06 by 0.30 eV). The scale of Zr is set in a metallic crystal, and carries over to other materials less well. On such scales r²SCAN's binding energies of gases were off from measurements by -0.1 to +0.1 eV for Sn, -1.2 to -0.3 eV for Ti, -1.1 to -0.3 eV for Cr, +0.3 to +0.4 eV for Fe and +0.2 to +0.9 eV for Co (at most 0.3%), and no other element was tested. A distance between such a line and another element's has that error too, and shifts between like compounds should be surer. On the molecules by which we chose the PAW files, r²SCAN's shifts differed on average from those of all-electron PySCF, whose whole core relaxes, by 0.18 eV for Si (7%; 6 molecules; 0.11 eV in the final-state part alone), 0.03 eV for O (2%; 8 molecules; 0.05 eV in the final-state part alone) and 0.05 eV for Zr (2%; 4 molecules; 0.05 eV in the final-state part alone). In tests on a few insulators and semiconductors, a line moved by 0.03 eV on average and 0.16 at most with the holes twice as far apart, at the same coverage (21 holes, in PBEsol); by 0.03 eV on average and 0.10 at most with a thicker slab (9 holes, in PBEsol); by 0.01 eV on average and 0.08 at most with a finer k-mesh (15 holes, in PBEsol); by 0.03 eV on average and 0.13 at most with a cutoff of 600 eV and exact projectors (9 holes, in r²SCAN). Between our thin slabs of one compound, the distance of the substrate's own lines from each other varies by up to about 0.4 eV (0.7 in SrTiO₃). No shift of a surface species from a free molecule was checked against measurements, and such a one also has the error of the face's vacuum level. The lines are for this coverage, and include the field of the species in the other cells. In three PBEsol tests outside metals, a quarter of the coverage moved a line by 0.14 to 0.37 eV, or 14 to 27% of the species' change to the vacuum level. A line also depends on its structure: bonds 0.02 Å shorter moved one molecule's Hf 4f by 0.22 eV.", "doubts_on_the_structure": ["Each line's atom is described by its bonds in the structure that was used."], "substrate": {"about": "Its own lines are of a hole on one atom near the clean slab's middle, which is only 5 Å under its outermost atoms, moved by their initial-state shifts to the mean of that element's atoms there.", "binding_energy_eV": {"Zr 3d5/2": {"r²SCAN": 186.2, "HSE06": 186.24, "PBEsol": 185.86}, "O 1s": {"r²SCAN": 534.5, "HSE06": 534.5, "PBEsol": 534.66}}, "standard_deviation_of_those_atoms'_levels_in_r²SCAN_eV": {"Zr": 0.04, "O": 0.23}, "electronic_permittivity_in_the_slab's_middle_in_r²SCAN": 4.8, "change_of_the_vacuum_level_from_the_clean_face's_in_r²SCAN_eV": 0.02}, "lines": [{"line": "Si 2p3/2", "atom": "Si1", "which_is": "Si in SiH3, bonded to 3 H, and to O of the surface", "atoms_like_it_with_itself": 1, "bond_lengths_ang": {"H": [1.48, 1.49, 1.51], "surface O": [1.62]}, "height_over_the_clean_face's_outermost_heavy_atom_ang": 0.7, "binding_energy_eV": {"r²SCAN": 106.05, "HSE06": 106.12, "PBEsol": 105.94}, "shifts": [{"from": "free SiH3(NiPr2)'s Si bonded to 3 H and N", "eV": {"r²SCAN": -0.36, "HSE06": -0.32, "PBEsol": -0.44}, "initial-state_part_in_r²SCAN_eV": 0.71, "final-state_part_in_r²SCAN_eV": -1.07}], "in_r²SCAN": {"bader_charge_without_and_with_the_hole_e": [2.79, 2.22], "species'_gain_of_bader_electrons_with_the_hole": 0.35, "correction_for_the_hole's_images_already_included_eV": 2.67}}, {"line": "O 1s", "atom": "O2", "which_is": "surface O bonded to Zr, and to Si of the species", "atoms_like_it_with_itself": 1, "bond_lengths_ang": {"Zr": [2.13], "species Si": [1.62]}, "hydrogen_bonds": ["accepted from O, 1.64 Å from the H"], "height_over_the_clean_face's_outermost_heavy_atom_ang": -0.3, "binding_energy_eV": {"r²SCAN": 535.52, "HSE06": 535.49, "PBEsol": 535.6}, "shifts": [{"from": "the substrate's own line", "eV": {"r²SCAN": 1.02, "HSE06": 0.99, "PBEsol": 0.94}, "initial-state_part_in_r²SCAN_eV": 0.12, "final-state_part_in_r²SCAN_eV": 0.9}], "in_r²SCAN": {"bader_charge_without_and_with_the_hole_e": [-1.51, -0.88], "correction_for_the_hole's_images_already_included_eV": 2.52}}, {"line": "Zr 3d5/2", "atom": "Zr3", "which_is": "surface Zr bonded to 6 O and H", "atoms_like_it_with_itself": 1, "bond_lengths_ang": {"O": [2.03, 2.05, 2.14, 2.19, 2.2, 2.22], "H": [2.3]}, "height_over_the_clean_face's_outermost_heavy_atom_ang": -2.0, "binding_energy_eV": {"r²SCAN": 186.42, "HSE06": 186.47, "PBEsol": 186.05}, "shifts": [{"from": "the substrate's own line", "eV": {"r²SCAN": 0.22, "HSE06": 0.23, "PBEsol": 0.19}, "initial-state_part_in_r²SCAN_eV": 0.15, "final-state_part_in_r²SCAN_eV": 0.07}], "in_r²SCAN": {"bader_charge_without_and_with_the_hole_e": [2.65, 2.69], "correction_for_the_hole's_images_already_included_eV": 2.3}}], "agreement_of_the_functionals": {"shifts_whose_sign_they_agree_on": 3, "shifts_whose_sign_they_disagree_on": 0, "their_mean_span": "0.08 eV, or 15% of the shifts' mean size"}, "clean_face's_top_atoms'_binding_energies_in_r²SCAN_eV": ["O bonded to 2 H and Zr, 0.0 Å deep: 537.91", "Zr bonded to 6 O, 2.1 Å deep: 186.43", "O bonded to H and Zr, 0.3 Å deep: 535.85", "O bonded to H and 2 Zr, 1.0 Å deep: 536.10", "Zr bonded to 7 O, 2.7 Å deep: 186.35", "O bonded to 3 Zr, 1.7 Å deep: 534.25", "O bonded to 4 Zr, 3.2 Å deep: 534.93", "O bonded to 3 Zr, 2.3 Å deep: 534.16"], "structure": {"about": "In Å, with z along the outward normal. The atoms with lines are numbered, and the rest of the species and the slab's nearest atoms follow.", "cell_ang": [[11.97, 0.0, 0.0], [-4.981, 11.115, 0.0], [0.0, 0.0, 24.0]], "atoms": ["Si1 0.00 0.00 0.00", "O2 -1.20 -0.19 -1.07", "Zr3 1.83 0.85 -2.77", "H 0.56 -1.27 0.53", "H -0.46 0.85 1.13", "H 1.18 0.76 -0.56", "H -2.70 0.39 -0.76", "O 2.85 -0.04 -4.28", "O 3.11 2.43 -3.00", "Zr -1.18 -0.70 -3.13", "O 0.06 0.87 -3.98", "O 3.55 -0.03 -1.73", "O 0.70 2.68 -2.32", "O 0.87 -1.13 -2.49", "H 2.29 -2.36 -0.52", "O -3.60 0.82 -0.78", "H 4.05 0.65 -1.25", "O 1.99 -3.25 -0.75", "O -2.35 1.16 -3.24", "O -3.13 -1.27 -2.80", "H -3.42 1.77 -0.76", "H -2.33 -3.28 -1.13", "Zr 4.60 -0.99 -3.40", "Zr 1.96 4.27 -2.97", "Zr -1.05 2.72 -3.42"]}, "run_times": ["the ground state of a slab in VASP, in PBEsol and then r²SCAN and then HSE06, with its answer to a field (147 atoms): 2,819 s on 16 vCPUs (Intel Xeon).", "a core hole of a slab in VASP, in PBEsol and then r²SCAN and then HSE06, 3 runs (147 atoms): 2,494 to 3,240 s each on 16 vCPUs (AMD EPYC, Intel Xeon)."]}